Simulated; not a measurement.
{"film": "amorphous In–Ga–Zn oxide (In:Ga:Zn = 1:4:1)", "atoms_in_a_cell": {"In": 12, "Ga": 48, "Zn": 12, "O": 102}, "method": "Plane-wave PAW calculations in our DFT code, on periodic amorphous cells of about 72 metal atoms, which a learned potential quenched and r²SCAN relaxed. The other methods are single points there, and the nuclei are at rest. DD-PBE0 has 1/ε∞ of exact exchange, and HISS is a double range-separated hybrid. DD-RSH-CAM has Thomas and Fermi's range here, counting the d shells, which isn't fitted to ε(q) as the published method's is. In the gaps that share is 0.294 and that range 1.29 Å⁻¹, while for ε∞ DD-PBE0's share is 1.11 over r²SCAN's ε∞ of the cell. The structures are from the one k-point (¼, ¼, ¼), and the levels and masses from a 2×2×2 mesh that includes Γ. Permittivities are by perturbation theory, with the field on a shifted 2×2×2 mesh. The middle of the smooth cutoff is at 540 eV, or 510 in the hybrids and 570 in TASK, and the ageing's trials were at 330.", "film's_making": "The film is modelled by 8 cubic, periodic and stoichiometric cells of 174 atoms, with no surface and no hydrogen of their own. A learned potential cooled each from a melt, at 10 K/ps from 1,900 to 700 K, at no pressure. r²SCAN relaxed the cells to zero pressure, though a cube keeps a shear stress of about 1 GPa, and aged them: it put a vacancy (neutral, and +2) or a proton at each O, or a hydride beside each metal atom, relaxed, undid that and relaxed again, and kept any form that was over 0.04 eV lower with no O–O or metal–metal bond. A wider search can still find lower ones. A sputtered or ALD film isn't made so, and its structure may differ.", "definitions": "The gap is from the highest filled level to the lowest empty one. The former is a localised tail state, so it isn't a Tauc gap. An edge's zero is the electrostatic potential within 0.5 Å of the O nuclei, less the free atom's, as a mean. It depends on the PAW datasets, so only changes between films in one method mean anything. Those aren't band offsets, since the zero moves with O's neighbours, as a core level does. The mass is the mean of three at the conduction band's minimum, with no carriers. The ions' part is harmonic and at fixed strain, and one soft mode can raise it greatly, so a film's is its cells' median. A metal atom is bonded to each O within 2.65 Å for In, 2.4 for Ga and 2.5 for Zn. The number of atoms that a state is spread over is the inverse of the sum of their shares' squares. Bragg strength is the mean of the three largest |⟨exp(ik·r)⟩|², and crystal-like atoms are counted by Steinhardt's q₆, each for the more ordered of the cations and the anions. A cell that passed 0.35 or 25% was dropped.", "known_errors": "In one cell of InGaZnO₄, Γ alone gave gaps within 0.05 eV (1.1%) of this mesh's in r²SCAN, TASK, HSE06, PBE0, DD-RSH-CAM and G₀W₀, and finer meshes raised r²SCAN's ε∞ by 0.4%. G₀W₀'s gap there, at Γ, was 21% wider from HSE06 than from r²SCAN. Before any ageing, eight cells of InGaZnO₄ that were three times as large had mean gaps at Γ 11 ± 4% narrower in r²SCAN and 7 ± 2% in HSE06 than eight of this size (with standard errors). So the gap isn't converged in size, probably since a larger cell holds a deeper tail state. In r²SCAN those cells were 1.3 ± 0.8% denser, and their mean bonds 0.1 to 0.2% longer. For ten cells drawn at random across the films, r²SCAN in VASP (at 600 eV, with its own PAW datasets) gave gaps at Γ 1.2 to 2.7% narrower than our DFT code's, and pressures of 0.8 to 1.1 GPa, which our DFT code's stiffnesses turn into 0.8 to 1.2% more volume. With harder datasets, at 750 eV and Γ alone, one of them had −0.6 GPa.", "lab_check": "Against measured films, r²SCAN's densities of InGaZnO₄, In₂O₃ and Ga₂O₃ were 2.3% off and the peaks of six bond lengths 0.9% (root mean squares), within our bars of 5 and 2%. Ten measured gaps, of eight compositions from In:Ga:Zn 1:0:1 to Ga₂O₃, were compared with the nearest of ours. On average HSE06's were 21% too narrow, which misses our bar of 15%, r²SCAN's 56%, TASK's 25% and those of G₀W₀ on r²SCAN 6%, while HISS's were 8% too wide, DD-PBE0's 9% and DD-RSH-CAM's 34%. A measured gap is an extrapolated onset, which leaves out the tail states that set these. HSE06's changes with composition were off by 18% of the measured changes (0.14 eV), within our bar of 50%. With no bar set, for InGaZnO₄ and Ga₂O₃ the root of DD-PBE0's ε∞ was 3 to 5% under the refractive index at 620 to 980 nm, and that ε∞ with the ions' part was 1 and 10% over the static permittivity. The masses and edges weren't checked.", "cell": 4, "structure_in_r²SCAN": {"cube's_side_Å": 12.8658, "positions_Å": ["In 9.505 4.994 3.063", "In 0.419 0.227 10.812", "In 8.073 1.530 3.822", "In 2.031 0.890 1.447", "In 1.415 10.400 12.448", "In 6.604 7.112 0.599", "In 12.783 5.399 4.847", "In 11.930 9.715 10.289", "In 8.973 4.803 10.282", "In 3.692 1.179 11.591", "In 8.234 8.322 10.574", "In 6.435 10.436 8.399", "Ga 1.919 0.281 7.554", "Ga 7.985 3.849 0.757", "Ga 10.217 6.035 6.379", "Ga 5.701 1.563 1.273", "Ga 10.934 11.901 5.634", "Ga 11.462 12.847 8.444", "Ga 2.798 0.972 4.582", "Ga 12.800 12.682 3.267", "Ga 4.284 6.521 4.129", "Ga 2.012 8.232 4.504", "Ga 4.156 11.312 0.769", "Ga 5.068 0.859 8.835", "Ga 7.137 6.744 7.914", "Ga 6.027 3.520 11.213", "Ga 3.791 3.379 3.307", "Ga 5.648 9.403 3.002", "Ga 11.532 6.274 10.453", "Ga 1.128 3.193 6.434", "Ga 5.295 9.697 11.465", "Ga 8.754 0.608 0.628", "Ga 0.770 3.233 11.875", "Ga 6.529 4.293 3.323", "Ga 3.519 10.988 6.145", "Ga 11.546 2.225 1.307", "Ga 8.039 10.381 5.033", "Ga 0.167 7.622 12.782", "Ga 6.764 12.123 11.295", "Ga 4.431 8.327 6.537", "Ga 1.957 5.915 2.136", "Ga 7.246 7.226 5.006", "Ga 5.337 3.929 8.421", "Ga 3.129 11.319 9.586", "Ga 2.535 3.474 9.271", "Ga 3.016 8.539 9.358", "Ga 2.715 5.924 7.236", "Ga 12.095 3.246 9.018", "Ga 5.735 1.967 5.798", "Ga 0.526 10.382 7.445", "Ga 9.740 6.708 0.361", "Ga 9.565 8.463 3.049", "Ga 12.723 7.155 7.882", "Ga 9.956 11.526 2.736", "Ga 12.537 9.552 2.596", "Ga 5.692 12.346 4.078", "Ga 7.979 1.666 9.438", "Ga 12.018 8.713 5.467", "Ga 9.754 2.530 7.009", "Ga 11.316 2.259 4.449", "Zn 3.302 7.713 12.785", "Zn 9.098 8.832 7.244", "Zn 8.002 12.700 7.028", "Zn 2.536 10.884 3.056", "Zn 4.952 6.483 10.848", "Zn 12.090 5.184 1.246", "Zn 10.541 1.787 11.092", "Zn 4.686 4.536 0.800", "Zn 9.552 11.670 10.861", "Zn 7.955 10.005 0.611", "Zn 7.703 4.452 6.096", "Zn 1.665 6.124 10.520", "O 5.673 7.732 3.832", "O 11.698 7.717 9.326", "O 8.066 10.614 6.826", "O 5.176 2.227 7.495", "O 4.908 2.830 12.495", "O 11.145 4.707 9.567", "O 6.081 8.017 11.367", "O 4.845 4.827 4.068", "O 4.046 12.346 4.971", "O 0.508 0.374 8.687", "O 9.435 4.336 6.963", "O 9.647 2.059 5.185", "O 9.265 2.794 10.110", "O 9.265 0.326 2.404", "O 4.711 6.340 0.052", "O 3.148 7.355 10.773", "O 12.055 10.940 8.580", "O 2.446 2.097 3.069", "O 10.291 1.538 0.119", "O 8.354 8.645 4.474", "O 8.153 3.358 2.652", "O 4.405 10.734 2.553", "O 1.774 4.819 5.917", "O 2.268 11.639 1.097", "O 12.799 0.966 1.821", "O 3.821 7.515 8.093", "O 12.484 2.332 10.673", "O 6.814 0.417 5.341", "O 9.483 11.435 4.539", "O 4.205 0.487 0.774", "O 1.709 12.563 3.645", "O 0.207 9.246 0.928", "O 1.924 1.510 6.189", "O 0.055 6.054 11.577", "O 8.416 8.032 12.709", "O 9.646 4.805 0.873", "O 3.344 9.364 5.213", "O 1.795 11.517 6.622", "O 12.165 10.585 5.781", "O 7.625 8.630 8.527", "O 9.256 10.006 2.047", "O 7.832 6.356 9.599", "O 6.451 9.009 1.431", "O 8.468 6.766 6.563", "O 6.352 2.505 9.699", "O 1.965 4.181 10.876", "O 6.373 0.498 2.711", "O 1.683 1.613 12.321", "O 10.951 0.083 10.222", "O 0.506 8.627 6.978", "O 3.531 4.450 8.066", "O 11.250 2.011 7.960", "O 9.853 9.798 10.632", "O 12.514 3.272 5.347", "O 5.701 11.168 12.615", "O 9.089 6.957 2.199", "O 3.109 4.522 1.942", "O 5.153 4.748 10.156", "O 6.418 12.525 8.218", "O 11.515 6.973 0.825", "O 12.519 3.531 0.401", "O 10.648 8.067 6.518", "O 0.650 8.732 11.308", "O 8.364 11.825 12.705", "O 5.219 0.114 10.620", "O 11.990 5.782 6.916", "O 10.189 12.560 7.135", "O 4.251 2.152 4.748", "O 6.704 5.163 1.490", "O 4.350 9.931 9.860", "O 0.377 5.301 2.787", "O 7.546 4.324 11.866", "O 7.405 1.883 0.472", "O 11.249 8.793 3.669", "O 3.388 6.888 5.716", "O 3.499 1.982 9.661", "O 1.428 6.401 8.552", "O 6.906 3.082 4.924", "O 10.990 3.072 2.833", "O 1.738 6.863 0.594", "O 1.925 10.005 8.949", "O 4.825 10.111 7.101", "O 11.790 11.305 2.615", "O 3.556 12.565 8.256", "O 7.632 5.546 4.301", "O 11.783 0.438 4.644", "O 2.884 7.204 3.146", "O 2.430 12.172 11.049", "O 0.942 3.273 8.286", "O 6.479 10.664 4.129", "O 3.590 9.652 12.621", "O 12.631 11.347 11.622", "O 1.219 9.661 3.568", "O 10.660 5.659 4.583", "O 6.127 7.593 6.458", "O 9.918 6.408 11.334", "O 8.164 0.202 10.506", "O 0.398 7.438 4.777", "O 8.247 1.692 7.633", "O 6.464 5.003 7.490", "O 5.346 3.060 2.282", "O 6.939 10.421 10.498"], "greatest_shear_stress_from_being_held_cubic_GPa": 1.8}, "network_in_r²SCAN": {"percent_of_atoms_by_their_number_of_bonds": {"In": {"5": 25, "6": 75}, "Ga": {"4": 56, "5": 40, "6": 4}, "Zn": {"3": 8, "4": 67, "5": 25}, "O": {"3": 74, "4": 25, "5": 1}}, "bonds'_quartiles_Å": {"In–O": [2.132, 2.172, 2.256], "Ga–O": [1.84, 1.873, 1.922], "Zn–O": [1.94, 1.973, 2.087]}, "percent_of_linked_polyhedra_that_share": {"a corner": 82, "an edge": 18, "a face": 0}, "radius_of_a_cell's_widest_void_to_the_nuclei_Å": 2.5, "Bragg_strength": 0.15, "percent_of_crystal-like_atoms": 0, "mean_Bader_charges_e": {"In": 1.96, "Ga": 1.97, "Zn": 1.33, "O": -1.31}}, "edge_states_in_HSE06": {"highest_filled": {"atoms_that_it_is_spread_over": 15, "percent_on": {"In": 1, "Ga": 3, "Zn": 5, "O": 92}}, "lowest_empty": {"atoms_that_it_is_spread_over": 145, "percent_on": {"In": 14, "Ga": 26, "Zn": 8, "O": 52}}}, "values": {"gap, in eV": {"r²SCAN": 1.89, "TASK": 2.96, "HSE06": 3.02, "HISS": 3.99, "DD-PBE0": 4.16, "DD-RSH-CAM": 4.92, "G₀W₀ on r²SCAN": 3.56}, "valence edge against a reference at the O atoms, in eV": {"r²SCAN": -10.24, "TASK": -10.76, "HSE06": -11.05, "HISS": -12.09, "DD-PBE0": -11.79, "DD-RSH-CAM": -12.55}, "conduction edge against a reference at the O atoms, in eV": {"r²SCAN": -8.35, "TASK": -7.8, "HSE06": -8.03, "HISS": -8.09, "DD-PBE0": -7.62, "DD-RSH-CAM": -7.63}, "electron's effective mass, in m₀": {"r²SCAN": 0.262, "TASK": 0.32, "HSE06": 0.283}, "optical permittivity ε∞": {"r²SCAN": 3.78, "DD-PBE0": 3.43}, "ions' part of the static permittivity": {"r²SCAN": 7.8}, "density, in g/cm³": {"r²SCAN": 5.57}, "mean In–O bond, in Å": {"r²SCAN": 2.205}, "mean Ga–O bond, in Å": {"r²SCAN": 1.898}, "mean Zn–O bond, in Å": {"r²SCAN": 2.017}, "mean number of bonds of In": {"r²SCAN": 5.75}, "mean number of bonds of Ga": {"r²SCAN": 4.48}, "mean number of bonds of Zn": {"r²SCAN": 4.17}, "mean number of bonds of O": {"r²SCAN": 3.27}}, "ageing_in_r²SCAN": {"trials": 378, "of_which_lowered_the_cell": 0, "lower_forms_taken": 0, "each_cell's_fall_in_energy_eV": [0.0], "like_trials_afterwards_at_random_sites": 24, "falls_of_over_0.04_eV_in_those": []}, "note_on_the_runs": "A run of the ageing, or of its test, holds dozens to hundreds of relaxations, of which only the longest gives the steps and atoms below. A figure in a warning there is one run's.", "run_times": ["anneals by molecular dynamics, and relaxations with a learned potential, and not DFT, 7 runs (174 atoms): 115 to 1,141 s each on one shared H100.", "r²SCAN relaxation of the atoms and the volume, in our DFT code (174 atoms): 40 s on 16 vCPUs (AMD EPYC).", "r²SCAN relaxations that age the cell, in our DFT code, 2 runs (173 to 175 atoms): 150 to 1,217 s each on one H200.", "permittivities by perturbation theory, in r²SCAN and then DD-PBE0, in our DFT code (174 atoms): 163 s on one H200.", "single points in r²SCAN, TASK, HSE06, HISS, DD-PBE0, DD-RSH-CAM, with the search for lower states, in our DFT code (174 atoms): 191 s on one H200.", "G₀W₀ on r²SCAN, in our DFT code (174 atoms): 41 s on one H200.", "effective masses by perturbation theory, in r²SCAN, TASK and HSE06, in our DFT code (174 atoms): 24 s on one H200.", "r²SCAN relaxations that test the cell's ageing, in our DFT code (173 atoms): 105 s on one H200."]}